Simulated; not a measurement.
{"formula": "CaCrOTe2", "space_group": "C2/m", "property": "plasma frequency and Fermi velocity", "method": {"name": "r²SCAN", "program": "The DFT code and BoltzTraP2 26.3.1", "known_error": "In our tests on 28 metals, its plasma frequencies missed the measured ones by 13% in the median and were mostly too high, most of all in the magnets Fe and FeSn, at 1.7 and 2.6 times the measured."}, "notes": ["BoltzTraP2 interpolated the bands from 364 irreducible k-points. The sums over the Fermi surface are at 300 K, without spin–orbit coupling. The plasma frequency is Drude's, unscreened. All electrons are taken to have one mean free path λ, which isn't calculated. Correlations that make electrons heavier are left out.", "These are the figures of the magnetic order that is given, and can change much with that order.", "The remaining notes are on the crystal's structure and ground state.", "r²SCAN can give a metal moments that are too large, or that the real one lacks, and can choose the wrong order."], "values": {"plasma_frequency_eV": 1.83, "rms_fermi_velocity_1e5_m_per_s": 2.97, "resistivity_times_mean_free_path_1e-16_ohm_m2": 51.7, "lowest_plasma_frequency_eV": 0.79, "highest_plasma_frequency_eV": 2.93, "resistivity_times_mean_free_path_along_best_axis_1e-16_ohm_m2": 23.3, "resistivity_times_mean_free_path_along_worst_axis_1e-16_ohm_m2": 164}, "structure": {"cell": {"a": 12.191, "b": 3.821, "c": 9.328, "beta": 92.49}, "sites": [["Ca", "4i", 0.2154, 0, 0.3578], ["Cr", "2a", 0, 0, 0], ["Cr", "2d", 0, 0.5, 0.5], ["O", "4i", 0.3457, 0, 0.5421], ["Te", "4i", 0.0564, 0, 0.7147], ["Te", "4i", 0.3499, 0, 0.9348]], "relaxed_in": "r²SCAN", "starting_structure": "a calculated one, made by putting other elements into a structure from the Materials Project or the Crystallography Open Database and relaxing it with the learned potential PET-OMat"}, "ground_state": {"method": "r²SCAN", "program": "dft", "energy_above_hull_meV_per_atom": 204, "magnetic_order": "antiferromagnetic"}, "notes_on_the_results": {"notes": ["The plasma frequency is 2.93 eV along b, 0.89 at 23° from the normal to the bc plane and 0.79 at 23° from c, with a root mean square of 1.83.", "The resistivity times λ is 23.3 × 10⁻¹⁶ Ω m² along b, 112 at 14° from the normal to the bc plane and 164 at 14° from c, with a harmonic mean of 51.7."]}, "run_times": {"this_property": ["r²SCAN single point with band energies, 5 runs (20 atoms, 216 k-points, spin-polarised): from 38 s (bands at 52 k-points) to 87 s (bands at 320 k-points) on 16 vCPUs (AMD EPYC), summing to 5.8 min.", "BoltzTraP2, band interpolation and Boltzmann transport, 3 runs (20 atoms, 18 bands): from 3 s (364 irreducible k-points) to 5 s (137 irreducible k-points) on 4 vCPUs (AMD EPYC), summing to 13 s.", "Together these used 94 vCPU-minutes."]}}